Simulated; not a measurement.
{"title": "A matched pair for the selective deposition of HfO₂: HfCl₄, with butanal as the inhibitor, on TaN(100) and on SiO₂", "precursor": "HfCl₄ [hafnium tetrachloride]", "inhibitor": "butanal", "series": ["Selective deposition: HfCl₄ [hafnium tetrachloride], after butanal, on two surfaces. The first is each member in turn, and the second is amorphous SiO₂ with 4.1 OH per nm²", "Selective deposition: HfCl₄ [hafnium tetrachloride], after each inhibitor, on two surfaces. The first is bare cubic TaN(100), distorted, and the second is amorphous SiO₂ with 4.1 OH per nm²"], "method": "Plane-wave PAW DFT, on periodic slabs. Learned potentials quenched any glass and proposed the poses and paths, and r²SCAN+rVV10 refined the lowest, so it gives the structures, bond lengths and charges. The other functionals' energies are single points on those structures, with hybrids only where the slab has a gap. A lower pose or path may exist, and only a few sorts of first reaction were searched. On a layer those were up to three sorts at what is left of the surface, and one attack on the inhibitor.", "known_errors": "Such calculations failed our test of whether they predict a measured selectivity. A kinetic rule, which we fixed beforehand, turned their energies into a call of growth on one surface, on the other, or with no selectivity. It was right for 22 of 50 published cases (44%), where always saying “no selectivity” is right for 25. Of the 25 selective cases it got 6 and had 3 backwards, and it called 9 of the other 25 selective. Where all the functionals agreed it was right for 19 of 38. On 24 further cases it got 11, as does that same guess. This tests the slabs, the energies and that rule together, and says nothing of any one energy's accuracy. The simpler comparisons of rates that are given here weren't tested themselves, and neither they nor the methods' agreement should be read as a forecast of whether or where a film grows. Each surface is one small, ideal patch, which is taken to stay as it is. A rate is that of the most reactive site that was found, however scarce, so a face with few such sites can seem as reactive as one with many. Steps, grain boundaries, dirt, later reactions, the precursor's decomposition in the gas and the growth of nuclei are left out, so a ratio of first steps' rates isn't a film's selectivity. This method's transition states missed our check against measurements: r²SCAN+rVV10 put 18 of 19, mostly of small molecules on silicon and metals, lower against the gas than experiments do, and was off by 0.38 eV on average (76% of their mean size, or 3.7 decades in a rate at 250 °C), and rev-vdW-DF2 by 0.30 eV (59%). A second check judged r²SCAN+rVV10's mean errors by pass marks that we fixed beforehand. Its measurements are mostly of small molecules, and its desorptions mostly of weakly bound ones, near 200 K. The 55 free-energy barriers to desorption from metals were 22% off, mostly too high, which passes, but is no better than guessing one value for all (rev-vdW-DF2 was 30% off, mostly too low, and misses). Without Au and Ag r²SCAN+rVV10's error is 32%, which would miss. The 31 on bare oxides and graphite were 18% off, which passes (rev-vdW-DF2 was 29% off, and misses). The 20 prefactors of desorption were 1.5 decades off, mostly too high, which only just passes, but is no better than guessing one value for all. The 16 free-energy barriers to a first reaction on metals were 26% off, mostly too low, which misses (rev-vdW-DF2 was 26% off, mostly too low, and misses). The 14 free-energy barriers to a layer's decomposition on metals were 51% off, mostly too high, which misses, and is no better than guessing one value for all (rev-vdW-DF2 was 50% off, and misses). The worst was four times too high, in a perfect layer that left its fragments no free site, and 3 more layers gave no value. The 10 chances that a precursor reacts at a collision were 4.2 decades off, too high in 8, which misses, and is no better than guessing one value for all (rev-vdW-DF2 was 4.0 decades off, too high in 8, and misses). About half of those references are our estimates from the dose that saturates a face, whereas the calculation is for its best site. The 12 chances that H₂ or CH₄ reacts at a collision with a metal were 1.6 decades off, too high in 12, which passes (rev-vdW-DF2 was 1.0 decades off, too high in 10, and passes). The 43 full layers' densities were 27% off, which misses. On metals the outcome was right for 42 of 43 molecules that react on heating, and 18 of 27 that leave whole, which misses. Another 5 of its slowest cases hadn't ended. No rate was checked for a precursor of Mo, Ru or Hf, on a native oxide, or for any precursor on a layer. The TaN(100) slab isn't in its lowest form. The values here count from the slab as it was prepared, unless they say otherwise. We didn't test whether a state has taken a lower form. Our TaN(100) has only three planes, which may be too few. The SiO₂ slab isn't in its lowest form. The values here count from the slab as it was prepared, unless they say otherwise.", "definitions": "Energies are electronic ones, in eV, with no zero-point term. A binding energy, a top and a reaction energy count from the surface and the molecule apart, and are negative where they lie lower. A reaction's top is its highest saddle, or what stands in for one, and its products may lie higher still. Its barrier is that top above the whole molecule's bound state, as it's given. No barrier was searched between that state and the gas or a path's start, so the desorption barrier is taken as the binding's size. A reaction's values are those of the site where its path was followed, and its product may lie lower at another. A table of the fastest reaction's rates takes each method's own fastest at each temperature. But on a layer each reaction's way in from the gas was followed too, and gives the top where it's the harder step. A star marks what is bound to the surface, and ·H a molecule or ligand that has taken up a hydrogen.", "rates": {"about": "Rates are by transition-state theory, from each named method's energies on r²SCAN+rVV10's structures, with a value for each temperature. The spread is the range of the methods' logarithms. rev-vdW-DF2 and optB88-vdW are close kin, so their agreement shows little. Gases are ideal, with their translation, rigid rotation, symmetry number and spin. Calculated vibrations are r²SCAN+rVV10's harmonic ones, of the whole molecule and of the surface's light atoms that it engages. A small imaginary one counts as real, and any under 50 cm⁻¹ is raised to that. Vibrations from the clean face are r²SCAN+rVV10's harmonic ones for the same sort of state without the inhibitor, so they leave out any entropy that crowding takes. Estimated vibrations come from a rule of ours, which turns a gas's rigid motions into soft vibrations and is fitted to calculated ones, so their prefactors are only typical ones. On 919 calculated states, most of them outside that fit, it misses the free energy's thermal part by 12% on average (about 13-fold in a rate at 280 °C), and by far more with bulky ligands, so it's shifted to match a like calculated state where there is one. Every site is taken to cover 0.2 nm², to match the calculated one, to ignore its neighbours and to trap each molecule that strikes it while it's empty. Desorption follows from that by detailed balance. “At once” marks a constant over kT/h, about 10¹³ s⁻¹, where this theory fails and no spread is given. A reaction's rate is how fast an unreacted site is converted for good, if that were its only reaction. A product can fall back until its by-product leaves, or until a further step uses it up, which is assumed to take a second. Only the time that a site spends unreacted is counted, so a rate can exceed that step's. An H atom that splits off an arriving molecule on a metal is assumed not to return. The rate includes the wait for a molecule, so it can't exceed the collisions, and methods that all reach that limit may still differ on the barrier. Tunnelling, other conformers and a weakly bound molecule's free gliding are left out, so the spread isn't the whole error. These are single steps on an ideal face, and not rates of growth.", "celsius": [150, 250, 350], "pressures_Pa": {"precursor": 10, "inhibitor": 100}}, "surfaces": {"TaN(100)": {"is": "bare cubic TaN(100), distorted", "note": "Real cubic TaN has vacancies. This perfect, thin slab distorts, which lifts one top N in four and lowers the energy by about 0.17 eV for each top Ta. That pattern is this cell's, not a measured one, and an adsorbate can change it.", "work_function_eV": {"r²SCAN+rVV10": 3.34}}, "SiO₂": {"is": "amorphous SiO₂ with 4.1 OH per nm²", "note": "This is one patch of 1.5 nm² of one glass, whose sites differ from each other and from other patches'. It has strained small rings, and hollows about 5 Å deep.", "slab's_band_edges_from_the_vacuum_eV": {"r²SCAN+rVV10": {"highest_filled": -8.15, "lowest_empty": -1.93}, "HSE06-D3(BJ)": {"highest_filled": -9.09, "lowest_empty": -1.75}}}}, "precursor_on_the_clean_surfaces": {"TaN(100)": {"cell": "1.54 nm², 96 atoms before the gas, 3×3 k-points and 510 eV", "whole_molecule": {"held_by": "1 bond between its Hf and the face's N and 4 bonds between its Cl and the face's Ta", "shortest_distances_Å": {"its Hf to the face's N": 2.07, "its Cl to the face's Ta": 2.53}, "its_most_stretched_bond": "Hf–Cl, by 9%", "bader_charge_of_the_bound_molecule_e": -0.74, "binding_energy_eV": {"r²SCAN+rVV10": -4.22, "rev-vdW-DF2": -3.62, "optB88-vdW": -3.67, "spread": "0.60 eV (14%)"}, "vibrations": "calculated", "desorption": {"log10_prefactor_per_second_at_250_C": 18.7, "log10_rate_constant_per_second": {"r²SCAN+rVV10": [-30.2, -20.8, -14.5], "rev-vdW-DF2": [-23.0, -15.0, -9.6], "optB88-vdW": [-23.7, -15.5, -10.1], "spread": [7.2, 5.8, 4.9]}}}, "fastest_reaction_by_r²SCAN+rVV10_at_250_C": {"equation": "HfCl₄ → HfCl₃* + Cl*", "doubts": ["Some of these results are doubtful; see the notes after them."], "sort": "scission of its Hf–Cl bond", "lengths_at_its_top_Å": {"Hf–Cl, parting": 3.65}, "bader_charge_of_the_gas's_atoms_at_its_end_e": -0.91, "reaction_energy_eV": {"r²SCAN+rVV10": -3.59, "rev-vdW-DF2": -2.85, "optB88-vdW": -3.05, "spread": "0.74 eV (21%)"}, "vibrations": "calculated", "log10_prefactor_per_second_at_250_C": 13.0, "notes_on_the_results": {"doubts": ["An approximate top stands in for its transition state, so its rate is rough. By r²SCAN+rVV10 at 250 °C its product mostly falls back, so its rate rests on the assumed further step, and would be higher if that is quicker.", "Its saddle is DFT's version of a proposed path's top, and wasn't joined to the reactants and the product, so a higher one may lie on the way.", "Its reaction energy is that of a lower form of the product, to which no way was calculated."]}}}, "SiO₂": {"cell": "1.45 nm², 101 atoms before the gas, 1×1 k-points and 540 eV", "whole_molecule": {"held_by": "2 bonds between its Hf and the face's O and 2 hydrogen bonds between its Cl and the face's H", "shortest_distances_Å": {"its Hf to the face's O": 2.32, "its Cl to the face's H": 2.36}, "its_most_stretched_bond": "Hf–Cl, by 6%", "bader_charge_of_the_bound_molecule_e": -0.04, "binding_energy_eV": {"r²SCAN+rVV10": -1.32, "rev-vdW-DF2": -1.03, "optB88-vdW": -1.28, "HSE06-D3(BJ)": -1.36, "ωB97M-V": -1.44, "spread": "0.41 eV (31%)"}, "vibrations": "calculated", "desorption": {"log10_prefactor_per_second_at_250_C": 17.4, "log10_rate_constant_per_second": {"r²SCAN+rVV10": [3.0, 5.7, 7.6], "rev-vdW-DF2": [6.4, 8.5, 9.9], "optB88-vdW": [3.5, 6.2, 8.0], "HSE06-D3(BJ)": [2.5, 5.4, 7.3], "ωB97M-V": [1.6, 4.6, 6.7], "spread": [4.8, 3.9, 3.2]}}}, "fastest_reaction_by_r²SCAN+rVV10_at_250_C": {"equation": "O–H* + HfCl₄ → O–HfCl₃* + HCl", "sort": "exchange of its Cl with the face's O–H", "lengths_at_its_top_Å": {"O–H, parting": 1.39, "H–Cl, forming": 1.43, "Hf–O, forming": 2.1}, "reaction_energy_with_the_by_product_in_the_gas_eV": {"r²SCAN+rVV10": -0.56, "rev-vdW-DF2": -0.43, "optB88-vdW": -0.59, "HSE06-D3(BJ)": -0.66, "ωB97M-V": -0.67, "spread": "0.24 eV (43%)"}, "desorption_barrier_of_the_by_product_eV": {"r²SCAN+rVV10": 0.5, "rev-vdW-DF2": 0.4, "optB88-vdW": 0.49, "HSE06-D3(BJ)": 0.43, "ωB97M-V": 0.49, "spread": "0.10 eV (20%)"}, "vibrations": "calculated", "log10_prefactor_per_second_at_250_C": 12.5}}}, "inhibitor_on_the_clean_surfaces": {"TaN(100)": {"cell": "1.54 nm², 96 atoms before the gas, 3×3 k-points and 540 eV", "doubts": ["Some of these results are doubtful; see the notes after them."], "whole_molecule": {"held_by": "1 bond between its O and the face's Ta and 1 bond between its C and the face's Ta", "shortest_distances_Å": {"its O to the face's Ta": 1.91, "its C to the face's Ta": 2.27}, "its_most_stretched_bond": "C–O, by 21%", "bader_charge_of_the_bound_molecule_e": -1.06, "binding_energy_eV": {"r²SCAN+rVV10": -2.88, "rev-vdW-DF2": -2.28, "optB88-vdW": -2.6, "spread": "0.60 eV (21%)"}, "vibrations": "calculated", "desorption": {"log10_prefactor_per_second_at_250_C": 19.4, "log10_rate_constant_per_second": {"r²SCAN+rVV10": [-14.2, -7.7, -3.4], "rev-vdW-DF2": [-7.1, -2.0, 1.4], "optB88-vdW": [-10.9, -5.1, -1.2], "spread": [7.1, 5.7, 4.8]}}}, "fastest_reaction_by_r²SCAN+rVV10_at_250_C": {"equation": "butanal → C₄H₇O* + H*, by C–H scission, on the face's metal atoms", "doubts": ["Some of these results are doubtful; see the notes after them."], "sort": "scission of one of its C–H bonds on the face's metal atoms", "lengths_at_its_top_Å": {"C–H, parting": 1.73}, "bader_charge_of_the_gas's_atoms_at_its_end_e": -1.14, "vibrations": "calculated and estimated", "log10_prefactor_per_second_at_250_C": 14.4, "notes_on_the_results": {"doubts": ["By r²SCAN+rVV10 at 250 °C its H could return within a second, so its rate holds only if that H is carried off.", "Another proposed path, which might be lower, came to nothing in DFT."]}}, "other_reactions": [{"equation": "butanal → C₄H₇O* + H*, by C–H scission, with the H going to the face's N", "no_result": "DFT followed it, but its top, its product or its rate was unsound, so its values are left out. As calculated it wasn't clearly faster than those that are given, though it might be."}], "notes_on_the_results": {"doubts": ["The bound molecule has a bond far longer than in the gas (C–O, by 21%), so it's only loosely called whole.", "The single point of the bound molecule, whose energy is the one used, lies 0.05 eV below the run that made its structure, so the two are probably in different electronic states."]}}, "SiO₂": {"cell": "1.45 nm², 101 atoms before the gas, 1×1 k-points and 540 eV", "whole_molecule": {"held_by": "2 hydrogen bonds between its O and the face's H", "shortest_distances_Å": {"its O to the face's H": 1.8}, "bader_charge_of_the_bound_molecule_e": 0.05, "binding_energy_eV": {"r²SCAN+rVV10": -1.19, "rev-vdW-DF2": -1.14, "optB88-vdW": -1.36, "HSE06-D3(BJ)": -1.23, "ωB97M-V": -1.19, "spread": "0.22 eV (18%)"}, "vibrations": "calculated", "desorption": {"log10_prefactor_per_second_at_250_C": 18.0, "log10_rate_constant_per_second": {"r²SCAN+rVV10": [5.1, 7.6, 9.2], "rev-vdW-DF2": [5.7, 8.1, 9.6], "optB88-vdW": [3.0, 5.9, 7.8], "HSE06-D3(BJ)": [4.6, 7.2, 8.9], "ωB97M-V": [5.1, 7.6, 9.2], "spread": [2.7, 1.8]}}}, "fastest_reaction_by_r²SCAN+rVV10_at_250_C": {"equation": "O–H* + butanal → O–(butanal·H)*", "doubts": ["Some of these results are doubtful; see the notes after them."], "sort": "addition of the face's O–H across its C=O bond", "lengths_at_its_top_Å": {"O–H, parting": 1.63, "H–O, forming": 1.02, "C–O, forming": 2.07}, "bader_charge_of_the_gas's_atoms_at_its_end_e": -0.03, "vibrations": "calculated", "log10_prefactor_per_second_at_250_C": 12.4, "notes_on_the_results": {"doubts": ["By r²SCAN+rVV10 at 250 °C its product mostly falls back, so its rate rests on the assumed further step, and would be higher if that is quicker."]}}, "other_reactions": [{"equation": "butanal → C₄H₈O*, with new covalent bonds"}]}}, "inhibitor_layers": {"TaN(100)": {"form": "a layer of whole butanal molecules (butanal → butanal*)", "doubts": ["Some of these results are doubtful; see the notes after them."], "molecules_in_the_cell": 6, "molecules_per_nm2": 3.9, "height_Å": 4.5, "bonds_to_the_face": {"C–Ta": {"for_each_molecule": 1.0, "mean_Å": 2.27}, "O–Ta": {"for_each_molecule": 1.0, "mean_Å": 1.92}}, "share_of_the_face_hidden_from_above": 0.96, "widest_opening_from_above_Å": 0.8, "widest_opening_with_one_missing_Å": 2.7, "energy_of_adding_the_first_eV": {"r²SCAN+rVV10": -2.69, "rev-vdW-DF2": -2.3, "optB88-vdW": -2.45, "spread": "0.39 eV (14%)"}, "notes_on_the_results": {"doubts": ["The program warned of the clean slab (uncompensated moments).", "The single point of the layer with a hole lies 0.05 eV below its relaxation's last energy, so the two are in unlike electronic states."]}}, "SiO₂": {"no_layer": "No layer was built, since by r²SCAN+rVV10 the whole molecule leaves within a second even at 100 °C, and no reaction that was found would leave a lasting product within an hour at 1 kPa and up to 400 °C."}}, "precursor_on_a_full_layer": {"TaN(100)": {"note": "These take the layer as given, though r²SCAN+rVV10 doesn't show it to stay at 350 °C.", "cell": "1.54 nm², with 174 atoms in the slab and its layer, 3×3 k-points and a cutoff of 540 eV", "doubts": ["Some of these results are doubtful; see the notes after them."], "not_searched": ["No attack on the inhibitor was searched, since none of the usual sorts suits it and this precursor."], "whole_molecule": {"held_by": "no bond or hydrogen bond, going by distances", "shortest_distances_Å": {"its Hf to an inhibitor's H": 3.22}, "height_of_its_Hf_above_the_undisturbed_layer's_highest_heavy_atom_Å": 1.3, "bader_charge_of_the_bound_molecule_e": 0.0, "binding_energy_eV": {"r²SCAN+rVV10": -0.44, "rev-vdW-DF2": -0.37, "optB88-vdW": -0.56, "spread": "0.19 eV (43%)"}, "vibrations": "estimated", "desorption": {"log10_rate_constant_per_second": {"r²SCAN+rVV10": [12.6, "at once", "at once"], "rev-vdW-DF2": ["at once", "at once", "at once"], "optB88-vdW": [11.1, 12.1, 12.8]}}}, "notes_on_the_results": {"doubts": ["The whole precursor also has a lower state between the inhibitors. The rates don't wait in it, and so may be too high where it's cool."]}}}, "precursor_on_a_layer_with_one_molecule_missing": {"TaN(100)": {"note": "These take the layer as given, though r²SCAN+rVV10 doesn't show it to stay at 350 °C.", "cell": "1.54 nm², with 161 atoms in the slab and its layer, 3×3 k-points and a cutoff of 540 eV", "whole_molecule": {"held_by": "bonding of its Hf to an inhibitor's O and bonding of its Cl to the face's Ta", "shortest_distances_Å": {"its Cl to the face's Ta": 2.54, "its Hf to an inhibitor's O": 2.01}, "height_of_its_Hf_above_the_undisturbed_layer's_highest_heavy_atom_Å": -0.6, "bader_charge_of_the_bound_molecule_e": -0.09, "binding_energy_eV": {"r²SCAN+rVV10": -2.33, "rev-vdW-DF2": -2.07, "optB88-vdW": -2.33, "spread": "0.26 eV (11%)"}, "vibrations": "estimated", "desorption": {"log10_prefactor_per_second_at_250_C": 18.8, "log10_rate_constant_per_second": {"r²SCAN+rVV10": [-8.2, -3.0, 0.5], "rev-vdW-DF2": [-5.0, -0.4, 2.7], "optB88-vdW": [-8.1, -2.9, 0.5], "spread": [3.2, 2.6]}}}, "reactions": "No attack on the inhibitor was searched, since none of the usual sorts suits it and this precursor. The products of scission of its Hf–Cl bond didn't keep their bonds as DFT relaxed them."}}, "comparison": {"about": "These are calculated steps on ideal slabs, and no forecast of whether or where a film grows, even where the methods agree. A rule that we built on such steps called 22 of 50 published cases of selective deposition rightly (44%), where always saying “no selectivity” gets 25. What follows comes from the same states as the rates above. The precursor's uptake is how often an empty site gains it for at least a second. Where the bound molecule stays that long, every collision is assumed to count, less any that a calculated saddle before that state turns back. Otherwise it's the collisions times the chance of its likeliest reaction that leaves its central atom there. It has a range where a product can fall back or carry that atom off, or where the whole molecule, if it ignored its neighbours, would fill most sites but leaves within a second, as the further step that uses that state up takes a second or no time. Where r²SCAN+rVV10 has a by-product leave within that second, its calculated exit is the further step, and gives no range. By our own criterion the inhibitor stays where a lone molecule takes the layer's form within 100 s at 100 Pa, and then can't return to the gas within a second. A form that loses an H to a metal, or an acidic one to a bare metallic nitride's N or a metal's adsorbed O (whose hop to the metal is assumed), stays instead unless it's over 0.2 eV uphill in free energy, with that H adsorbed or gone as H₂ at 0.1 Pa, and always where we lack the H's energy. The layer is then taken to be complete, unless heat removes one of its molecules, or takes one over the top of a scission on a metal (other than a β hydrogen's), within a second, which may only thin it, and the precursor then has no rate. Nor has it where a form that wouldn't last crosses such a top, or loses one of two fragments other than H, sooner than it returns to the gas. Otherwise, where no form stays the surface is taken to be clean, though a few molecules may still break there, and where only another form does, whose layer wasn't calculated, the precursor has no rate. A layer is full by our own cut-off on what a further molecule gains, and a missing molecule's site is as it was before the inhibitor came. Further bonds, cross-links and reactions of a molecule's leftover ligands are left out, and only a few sorts of loss were searched. A form that has given off a by-product is assumed not to return, though on a hydroxylated oxide it might, by taking a neighbouring OH's proton.", "the_inhibitor's_fate": {"TaN(100)": {"r²SCAN+rVV10": ["stays", "stays", "is thinned by heat"], "rev-vdW-DF2": ["stays", "is thinned by heat", "stays in another form"], "optB88-vdW": ["stays", "stays", "is thinned by heat"]}, "SiO₂": {"r²SCAN+rVV10": ["reacts too slowly to stay", "reacts too slowly to stay", "reacts too slowly to stay"], "rev-vdW-DF2": ["reacts too slowly to stay", "reacts too slowly to stay", "reacts too slowly to stay"], "optB88-vdW": ["reacts too slowly to stay", "reacts too slowly to stay", "reacts too slowly to stay"], "HSE06-D3(BJ)": ["reacts too slowly to stay", "reacts too slowly to stay", "reacts too slowly to stay"], "ωB97M-V": ["reacts too slowly to stay", "reacts too slowly to stay", "reacts too slowly to stay"]}}, "log10_of_the_precursor's_uptake_on_TaN(100)_over_that_on_SiO₂": {"without the inhibitor": {"r²SCAN+rVV10": [0.0, 0.0, 0.0], "rev-vdW-DF2": [0.1, 0.4, 1.0], "optB88-vdW": [0.0, 0.0, 0.1], "spread": [0.1, 0.4, 1.0]}}, "at_250_C": {"the inhibitor": "By r²SCAN+rVV10, on TaN(100) the inhibitor stays, and on SiO₂ it reacts too slowly to stay. On TaN(100) the full layer's last molecule desorbs in about 10^1 s. On TaN(100) no rate is given for the layer's loss by H₂O. By rev-vdW-DF2, on TaN(100) it is thinned by heat.", "without the inhibitor": "By r²SCAN+rVV10, on TaN(100) the precursor binds by 4.2 eV and stays, and is assumed to be taken up at every collision, which is an upper limit, as any barrier on its way in is left out. On SiO₂ the precursor is taken up by reacting (O–H* + HfCl₄ → O–HfCl₃* + HCl), at about 10^4 s⁻¹. Its calculated uptake is within tenfold on the two by all 3 methods. It's over 1 s⁻¹ on both by all 3 methods."}}}